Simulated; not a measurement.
{"formula": "Fr4PuO5", "space_group": "I4", "property": "magnetic ordering temperature, exchange couplings and magnons", "method": {"name": "r²SCAN+U (U = 1 eV on Pu) fit to collinear orders' energies, with a classical Monte Carlo", "program": "The DFT code and UppASD 6.0.2", "known_error": "Our tests had too few crystals with such spins to give its error."}, "notes": ["The couplings are from the energies of collinear orders, with the relaxed crystal held. 12 runs were made, in cells of up to 40 atoms. The k-meshes have 8 to 24 points.", "The Curie–Weiss temperature is much rougher than an ordering temperature, and can have the wrong sign where couplings compete.", "With the same couplings, quantum spins S would have mean-field and Curie–Weiss temperatures (S + 1)/S times as large as these classical ones.", "With a U the couplings and magnons may still be too strong. Classical spins order too low, which can hide that in the temperature.", "The remaining notes are on the crystal's structure and ground state.", "Nearly all the compounds of Fr from which the hull is built are copies of like elements' compounds, so a missing competing phase is likelier than usual.", "r²SCAN+U can choose the wrong magnetic order, or give one to a crystal that really has none."], "caution": "Some of these results are doubtful; see the notes after them.", "values": {"neel_temperature_K": null}, "structure": {"cell": {"a": 9.169, "c": 6.166}, "sites": [["Fr", "8c", 0.0969, 0.2971, 0], ["Pu", "2a", 0, 0, 0.4735], ["O", "2a", 0, 0, 0.1373], ["O", "8c", 0.0729, 0.2046, 0.5014]], "relaxed_in": "r²SCAN+U (U = 1 eV on Pu)", "starting_structure": "a guess, made by putting other elements into another crystal's structure, with its cell estimated from like compounds, by learned potentials and a fit to DFT's volumes"}, "ground_state": {"method": "r²SCAN+U", "program": "dft", "energy_above_hull_meV_per_atom": 8, "magnetic_order": "antiferromagnetic"}, "notes_on_the_results": {"notes": ["Because of the f moments of Pu, none of the figures below is given as a value.", "They are fitted to E = −Σ J e·e over pairs of unit vectors, so a positive J favours parallel spins. There are 3 couplings, out to 9.2 Å, which take in those of longer bonds. Of the couplings, 1 is too small to tell from none, and taken as none. The fit misses the energies by 0.02 meV per spin, where those energies span 2.2 meV per spin. The spins are Pu 2.0 μB, by the orders' net moments. Spin–orbit coupling is left out, and the functional describes the f moments of Pu badly, so what follows may be far from the truth.", "The chief couplings in meV, each with the first atom's number of such neighbours and how their spins lie: Pu–Pu −1.03 (2 at 6.17 Å, opposed), +0.02 (8 at 7.18 Å, half opposed).", "All of one atom's couplings add up to: Pu +2.07 meV. In such a sum each counts as positive where it favours this order. In the model, parallel spins lie 2.0 meV per spin above this order, with the structure held.", "In the model this order is stable against every small turn, so no spiral, canting or other order lies lower.", "In a classical Monte Carlo (UppASD) it orders at 0.25 K, against 8.0 K in mean field. Its couplings of over a twentieth of the strongest join the spins only into chains. The Monte Carlo's figure then rests on what little holds the order together, and on the shape of the sample that was simulated, so it isn't given as a value. Whether and where the real crystal orders would also depend on quantum fluctuations and on the anisotropy, which is left out. The Curie–Weiss temperature is −7.5 K for these classical spins.", "Magnons, by UppASD's linear spin-wave theory without anisotropy: their band is 2.1 meV wide, and long waves travel at 1.9 km/s in the fastest direction. The long waves' speed in the slowest direction couldn't be settled.", "The remaining notes are on the crystal's structure and ground state.", "The ground state's moments on plutonium are the spins alone, without the orbital moments that spin–orbit coupling brings. The real moments on plutonium, and their order, may be quite different, or they may vanish."]}, "run_times": {"this_property": ["r²SCAN+U single point, 8 runs (spin-polarised): from 46 s (20 atoms, 24 k-points) to 2.4 min (40 atoms, 15 k-points) on 16 vCPUs (Intel Xeon), summing to 10 min.", "r²SCAN+U single point, 4 runs (20 atoms, 16 k-points, spin-polarised): 95 s to 2.5 min each on 4 vCPUs (Intel Xeon), summing to 7.3 min.", "UppASD, classical Heisenberg Monte Carlo temperature scan with the model's ground state and spin waves (2 spins and 10 couplings per cell, supercells of some thousands of spins): 19 s on 16 vCPUs (AMD EPYC).", "Together these used 3.2 vCPU-hours."]}}